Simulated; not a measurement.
{"material": "amorphous Hf₅₉Ti₃₁Si₁₀ oxide", "nominal_atomic_percent": {"Hf": 19.67, "O": 66.67, "Si": 3.33, "Ti": 10.33}, "how_its_cells_were_made": "The learned potential PET-MAD-S 1.6 cooled 6 melts of about 100 atoms (starting temperature 3900 to 4300 K) at 86 to 94 K/ps, with its pressure corrected to DFT's, to 45% of their starting temperature, and then to 300 K in a few ps. VASP, in r²SCAN+rVV10 without spin, then relaxed each glass's atoms and volume at 0 K. Springs kept the hot anions from pairing. So fast a quench leaves more disorder than a real glass has, and the composition may really crystallise or unmix.", "cell": "Number 2 of 6. One cell's values scatter about the glass's.", "atoms_in_the_cell": {"Hf": 19, "O": 66, "Si": 4, "Ti": 10}, "structure": {"method": "A learned potential's quench, last relaxed in r²SCAN+rVV10 by our DFT code.", "cubic_cell_side_angstrom": 10.715, "positions_angstrom": {"Hf": [[8.47, 9.63, 0.01], [1.63, 1.85, 5.83], [10.09, 9.49, 2.8], [6.66, 0.84, 9.02], [3.71, 1.87, 2.27], [10.43, 2.14, 9.39], [3.24, 7.26, 9.82], [2.04, 4.13, 8.22], [0.92, 6.98, 7.03], [3.31, 9.98, 5.48], [0.77, 6.06, 3.42], [10.69, 2.06, 2.57], [2.11, 4.24, 0.87], [8.0, 2.95, 0.56], [6.71, 2.56, 3.75], [6.19, 7.69, 9.04], [6.55, 5.09, 6.02], [3.63, 4.18, 4.45], [5.04, 4.16, 9.8]], "O": [[2.67, 2.27, 4.05], [0.9, 8.1, 3.03], [7.2, 9.12, 3.05], [7.0, 6.98, 4.74], [8.79, 10.7, 1.76], [6.57, 10.44, 0.41], [2.51, 5.02, 2.98], [2.32, 9.37, 9.35], [7.79, 1.22, 4.77], [4.99, 8.7, 5.56], [1.14, 7.24, 9.46], [0.78, 0.14, 2.6], [1.74, 2.51, 1.76], [6.18, 7.02, 6.99], [5.09, 6.25, 9.91], [9.55, 6.25, 10.16], [4.87, 3.37, 3.07], [3.29, 0.09, 1.16], [0.81, 2.51, 7.6], [6.79, 6.49, 1.98], [0.53, 9.2, 0.63], [9.56, 9.98, 4.59], [5.51, 3.33, 5.41], [9.34, 0.46, 6.89], [10.04, 9.4, 9.21], [7.51, 6.1, 9.02], [8.6, 0.99, 9.84], [2.78, 6.08, 7.65], [2.78, 3.65, 6.25], [4.31, 8.06, 8.17], [0.83, 5.86, 1.25], [3.72, 1.13, 6.26], [4.71, 0.41, 9.03], [3.71, 2.98, 8.59], [0.21, 5.29, 7.88], [2.96, 5.16, 9.98], [10.45, 1.75, 4.78], [10.01, 2.39, 0.72], [6.31, 1.63, 7.28], [3.17, 9.63, 3.57], [2.52, 8.2, 6.22], [1.09, 6.08, 5.32], [1.5, 10.63, 5.85], [1.07, 3.55, 9.96], [5.61, 4.33, 7.73], [9.24, 7.99, 1.54], [0.92, 0.67, 9.84], [6.72, 4.58, 0.25], [8.91, 3.6, 9.29], [9.95, 8.02, 6.98], [7.38, 7.94, 10.68], [4.52, 5.81, 5.36], [10.62, 4.12, 3.31], [2.8, 7.94, 1.02], [7.58, 4.43, 4.16], [7.47, 9.51, 8.72], [8.36, 4.96, 6.78], [7.56, 9.19, 6.2], [4.8, 8.7, 10.39], [6.76, 1.9, 1.78], [9.34, 6.18, 3.5], [6.34, 2.5, 9.96], [5.28, 0.71, 3.23], [8.75, 4.8, 1.48], [8.67, 2.83, 2.82], [3.92, 3.23, 0.7]], "Si": [[6.48, 8.12, 5.76], [8.97, 4.52, 3.13], [0.8, 9.81, 9.84], [9.25, 0.71, 5.26]], "Ti": [[2.24, 9.3, 2.09], [3.84, 10.17, 10.19], [6.69, 10.71, 2.2], [7.79, 7.37, 3.03], [7.78, 6.08, 0.35], [0.12, 7.17, 0.26], [9.05, 5.18, 8.42], [3.97, 7.12, 6.62], [8.94, 9.44, 7.41], [4.79, 2.54, 7.05]]}}, "density": {"method": "The volume that VASP's r²SCAN+rVV10 gave after the learned potential's quench.", "known_error": "It was 4% from the measured density (root mean square) in 45 oxide glasses and dense films.", "g_per_cm3": 6.8}, "thermal_conductivity": {"method": "Calculated by the harmonic theory of Allen and Feldman, in r²SCAN+rVV10 without spin, by our plane-wave PAW DFT code. That relaxed the cell's atoms again at its volume, to 0.003 eV/Å, and found its force constants by perturbation theory, at 500 eV and Γ. They were interpolated to 4×4×4 wavevectors, with the long-ranged forces of the Born charges. A mode's diffusivity sums its couplings to the others by the heat flux, and we gave that sum's delta function a Gaussian's standard deviation of 1.2 meV, which is four spacings of the lower half of the modes. The modes have Bose–Einstein statistics, and the structure is frozen at every temperature. Anharmonicity, the long free paths of sound waves, any electrons' heat and a film's interfaces are left out.", "known_error": "It usually reads low, and it failed its check on films. For about 55 bulk oxide glasses at room temperature, it gave a median 0.8 of the measured value, and 0.65 to 1.1 for eight in ten. About a quarter of those were measured as diffusivities, which we multiplied by our own heat capacities. For 19 oxide and nitride films the median was 0.8 too, but that range was 0.5 to 1.6, and it predicted the changes between one laboratory's films no better than assuming none. In–Zn and In–Ga–Zn oxides read 0.45 to 0.75, and no oxide of Hf or Zr could be checked. Other temperatures are nearly unchecked, and the cold values can be much lower still, as Si₃N₄'s was at 100 K.", "at_300_k_w_per_m_k": 0.788, "along_x_y_and_z_at_300_k_w_per_m_k": [0.766, 0.809, 0.788], "by_temperature_w_per_m_k": {"100 K": 0.356, "150 K": 0.506, "200 K": 0.627, "250 K": 0.719, "300 K": 0.788, "400 K": 0.878, "500 K": 0.93, "600 K": 0.962}}, "dielectric_response": {"method": "Perturbation theory in r²SCAN+rVV10 by our DFT code, on a shifted 2×2×2 mesh, with the ions' part from the harmonic modes at Γ. One soft mode can dominate that part in a cell.", "known_error": "These weren't themselves checked against measurements. In 356 oxide cells both constants were a median 2% above those of a method in VASP, whose static constant erred by about 25% against measured oxides. That one was 1.6 to 1.8 times too high for five of nine films with much La or Zr, and only 0.4 to 0.6 of the four highest measured constants, those of Nb₂O₅, SrTa₂O₆, LaLuO₃ and a bismuth borate.", "electronic_dielectric_constant": 4.29, "static_dielectric_constant": 17.8, "mean_born_charges_e": {"Hf": 5.09, "O": -2.39, "Si": 3.71, "Ti": 4.63}}, "run_times": ["r²SCAN+rVV10 relaxation, perturbation theory with a field and Allen–Feldman sums in our DFT code (99 atoms): 814 s on 16 vCPUs (AMD EPYC)."]}